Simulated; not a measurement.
{"material": "amorphous Al₀.₇P₀.₃O₁.₃₁N₀.₃₃ on GaN", "family": "amorphous insulators on GaN and silicon carbide", "design": {"channel": "GaN", "host": "Al", "guest": "P", "share": 0.3, "nitrogen": 0.2}, "what": "one cell of amorphous Al₀.₇P₀.₃O₁.₃₁N₀.₃₃", "formula": "Al33N15O62P14", "method": "Quenched from the melt with the learned potential PET-MAD, which also gave the vibrations, and relaxed with its cell in r²SCAN (our DFT code). The gap with vibrations is from one snapshot, so its difference from the gap at rest is noisy. A gap is at Γ. It passes over one filled level for every 20 anions, and up to as many empty ones that are spread over fewer than ten atoms. The optical permittivity is from r²SCAN in VASP.", "check_against_measurements": {"summary": "Barriers for holes were compared with 18 photoemission values from three groups, mostly of simple oxides on GaN. A change of insulator within one group's values was 0.63 eV off, against 1.03 eV for predicting no change, but among the metal oxides alone it was hardly better than predicting no change. Barriers for electrons failed the same check (1.6 eV off, no better than no change), and oxynitrides, the interface's own dipole and the other properties are unchecked.", "properties": {"barrier for holes": {"bar": "missed, with an error in a change of 0.63 eV, where 0.5 was allowed and predicting no change gives 1.03", "least_change_taken_as_resolved": "0.65 eV"}}, "failed": {"barrier for electrons": "an error in a change of 1.63 eV, against a bar of 0.50 and 1.60 for predicting no change"}}, "known_limit": "Against 12 measured cases on GaN and SiC, ten of this method's conduction edges were within about 0.8 eV, as often high as low. MgO's was about 3 eV too low, and that of an oxide of Al and Ti 1.5 eV too high. So a change in the barrier for electrons between insulators was no better than predicting none.", "caveats": ["By our own rule, a cell is partly crystallised if its cations' strongest Bragg peak is over half a perfect crystal's. Glassy ones have 0.15 to 0.4 of it, and some lie between.", "The hybrid's gaps of these glasses can miss those of real films by about 2 eV either way. Silica's is 9.9 eV against a measured 8.9 (Afanas'ev and Stesmans, 2000), and MgO's barriers on GaN are 2.3 eV for holes and 0.1 for electrons, against a measured 1.2 and 2.8 (Supardan and colleagues, 2019)."], "quench_ps": 13.8, "partly_crystallised": false, "density_g_cm3": 2.645, "optical_permittivity_zz": 2.622, "gap_ev": {"r2scan": 3.788, "hse06": 4.778, "dielectric_dependent_pbe0": 6.749, "dielectric_dependent_pbe0_with_vibrations": 6.758}, "cations": {"Al": {"anions_around": 4.242, "median_bond_angstrom": 1.803}, "P": {"anions_around": 4.0, "median_bond_angstrom": 1.555}}, "largest_force_left_ev_angstrom": 0.04, "structure_from_learned_potential": {"lattice_angstrom": [[11.688, 0.0, 0.0], [0.0, 11.688, 0.0], [0.0, 0.0, 11.688]], "sites_fractional": [["Al", 0.2527, 0.8697, 0.9217], ["O", 0.2964, 0.9452, 0.3768], ["O", 0.8993, 0.7603, 0.1203], ["O", 0.1873, 0.0093, 0.9402], ["P", 0.2757, 0.0609, 0.2982], ["Al", 0.9586, 0.6402, 0.7721], ["O", 0.1125, 0.0026, 0.522], ["P", 0.7242, 0.3544, 0.5092], ["Al", 0.6454, 0.3786, 0.9998], ["Al", 0.765, 0.1633, 0.3581], ["P", 0.6086, 0.1552, 0.5733], ["O", 0.1718, 0.8561, 0.7848], ["O", 0.9088, 0.1536, 0.3228], ["O", 0.2141, 0.2737, 0.7958], ["O", 0.4175, 0.2142, 0.7708], ["Al", 0.6901, 0.3048, 0.7545], ["Al", 0.8795, 0.0138, 0.016], ["O", 0.5026, 0.5749, 0.5331], ["Al", 0.1645, 0.7536, 0.6684], ["P", 0.3582, 0.7666, 0.0693], ["N", 0.7748, 0.8544, 0.5079], ["P", 0.9327, 0.3784, 0.7915], ["O", 0.092, 0.6223, 0.6922], ["O", 0.6427, 0.1742, 0.6978], ["O", 0.3776, 0.3744, 0.9313], ["O", 0.1538, 0.4696, 0.0407], ["O", 0.3341, 0.1529, 0.3695], ["O", 0.9801, 0.9123, 0.3529], ["O", 0.2025, 0.479, 0.5266], ["O", 0.3201, 0.5595, 0.2638], ["O", 0.3171, 0.364, 0.1682], ["O", 0.5411, 0.885, 0.3197], ["O", 0.2978, 0.6756, 0.6489], ["Al", 0.9996, 0.0437, 0.2816], ["O", 0.9625, 0.0596, 0.1376], ["O", 0.6123, 0.517, 0.0447], ["O", 0.7526, 0.8702, 0.2445], ["N", 0.5839, 0.023, 0.1517], ["O", 0.852, 0.3721, 0.4756], ["Al", 0.0794, 0.9818, 0.8296], ["P", 0.6279, 0.9616, 0.2625], ["N", 0.3931, 0.8828, 0.0017], ["N", 0.9702, 0.3396, 0.1601], ["P", 0.0182, 0.0335, 0.6096], ["Al", 0.3759, 0.2622, 0.4667], ["Al", 0.9273, 0.6675, 0.998], ["O", 0.9553, 0.966, 0.9042], ["Al", 0.0501, 0.6777, 0.427], ["Al", 0.2817, 0.6967, 0.2977], ["P", 0.8757, 0.4335, 0.124], ["O", 0.1722, 0.2498, 0.0359], ["O", 0.5692, 0.5802, 0.2919], ["O", 0.6912, 0.0329, 0.3491], ["N", 0.1812, 0.4001, 0.3115], ["O", 0.653, 0.4191, 0.4254], ["Al", 0.6364, 0.8861, 0.5831], ["O", 0.7936, 0.1354, 0.0391], ["O", 0.602, 0.7315, 0.8918], ["Al", 0.5366, 0.6228, 0.9597], ["Al", 0.662, 0.1581, 0.1097], ["O", 0.503, 0.2188, 0.5349], ["N", 0.3577, 0.418, 0.7053], ["O", 0.4456, 0.669, 0.0667], ["O", 0.4582, 0.5569, 0.8499], ["Al", 0.9601, 0.2795, 0.5481], ["Al", 0.7237, 0.781, 0.8396], ["O", 0.9219, 0.5307, 0.049], ["Al", 0.2488, 0.1208, 0.0299], ["Al", 0.5226, 0.5006, 0.4077], ["N", 0.8038, 0.4995, 0.2267], ["O", 0.4969, 0.8281, 0.549], ["O", 0.3549, 0.7339, 0.4236], ["O", 0.5697, 0.2537, 0.0445], ["P", 0.316, 0.4271, 0.2822], ["O", 0.0773, 0.312, 0.4685], ["P", 0.7767, 0.8054, 0.1215], ["O", 0.986, 0.3456, 0.6766], ["Al", 0.8519, 0.8339, 0.3785], ["Al", 0.1673, 0.3608, 0.9186], ["N", 0.7263, 0.8636, 0.7122], ["P", 0.3189, 0.2826, 0.7151], ["P", 0.8415, 0.8427, 0.6322], ["O", 0.7665, 0.8991, 0.0317], ["O", 0.827, 0.3025, 0.8119], ["Al", 0.1451, 0.3623, 0.1494], ["O", 0.8999, 0.6913, 0.3753], ["Al", 0.4669, 0.2484, 0.9161], ["Al", 0.2246, 0.5329, 0.674], ["O", 0.8904, 0.7205, 0.6571], ["Al", 0.4183, 0.6877, 0.5564], ["N", 0.3098, 0.0538, 0.1693], ["Al", 0.8856, 0.5373, 0.3518], ["O", 0.69, 0.711, 0.1201], ["O", 0.0444, 0.6577, 0.9081], ["O", 0.1437, 0.0646, 0.3092], ["O", 0.8445, 0.7067, 0.8803], ["Al", 0.6625, 0.5683, 0.1837], ["O", 0.143, 0.7503, 0.3281], ["O", 0.5966, 0.3418, 0.8615], ["Al", 0.4356, 0.0112, 0.0794], ["O", 0.0806, 0.0798, 0.7167], ["O", 0.7016, 0.3905, 0.6319], ["O", 0.1073, 0.779, 0.5289], ["N", 0.7126, 0.2145, 0.4955], ["P", 0.1221, 0.4298, 0.4331], ["O", 0.8944, 0.5033, 0.7829], ["O", 0.9438, 0.1318, 0.5597], ["N", 0.4049, 0.3921, 0.3812], ["Al", 0.8843, 0.2038, 0.1622], ["O", 0.734, 0.223, 0.2252], ["O", 0.7856, 0.3684, 0.0489], ["Al", 0.1734, 0.5984, 0.9614], ["O", 0.3981, 0.1266, 0.9831], ["O", 0.0181, 0.3597, 0.886], ["O", 0.3405, 0.7917, 0.199], ["N", 0.0252, 0.5253, 0.415], ["Al", 0.4257, 0.8639, 0.4146], ["O", 0.5942, 0.0285, 0.5527], ["P", 0.364, 0.4682, 0.8361], ["Al", 0.1305, 0.8895, 0.4206], ["N", 0.2335, 0.5142, 0.8419], ["O", 0.2906, 0.2444, 0.5927], ["N", 0.2403, 0.7331, 0.0043], ["N", 0.9471, 0.9267, 0.6505]]}, "structure_after_r2scan": {"lattice_angstrom": [[11.72, -0.101, -0.28], [-0.101, 11.648, -0.046], [-0.28, -0.046, 11.627]], "sites_fractional": [["Al", 0.2479, 0.8698, 0.9236], ["O", 0.3599, 0.9811, 0.3755], ["O", 0.9066, 0.7655, 0.1229], ["O", 0.1813, 0.0068, 0.938], ["P", 0.2826, 0.059, 0.299], ["Al", 0.9584, 0.6361, 0.7766], ["O", 0.1011, 0.0069, 0.5204], ["P", 0.719, 0.3563, 0.5035], ["Al", 0.647, 0.3814, 0.9945], ["Al", 0.7771, 0.1598, 0.3588], ["P", 0.6048, 0.1521, 0.5586], ["O", 0.167, 0.8515, 0.7841], ["O", 0.921, 0.1477, 0.3247], ["O", 0.2147, 0.2759, 0.7913], ["O", 0.4148, 0.2138, 0.7695], ["Al", 0.6861, 0.3054, 0.7486], ["Al", 0.8813, 0.0104, 0.0143], ["O", 0.4975, 0.5834, 0.5293], ["Al", 0.1589, 0.7485, 0.6682], ["P", 0.3604, 0.7704, 0.0723], ["N", 0.778, 0.854, 0.5183], ["P", 0.9299, 0.376, 0.7873], ["O", 0.0895, 0.6157, 0.6939], ["O", 0.6322, 0.1774, 0.6856], ["O", 0.3869, 0.3772, 0.9334], ["O", 0.152, 0.4684, 0.0371], ["O", 0.2836, 0.1738, 0.3621], ["O", 0.9661, 0.9057, 0.3546], ["O", 0.2015, 0.4754, 0.5273], ["O", 0.3153, 0.5685, 0.2747], ["O", 0.3125, 0.3754, 0.168], ["O", 0.5598, 0.872, 0.3198], ["O", 0.2933, 0.6762, 0.6469], ["Al", 0.0048, 0.0328, 0.2833], ["O", 0.9688, 0.0564, 0.1385], ["O", 0.6072, 0.5153, 0.0449], ["O", 0.757, 0.8679, 0.2391], ["N", 0.5844, 0.0231, 0.1538], ["O", 0.8465, 0.3792, 0.4691], ["Al", 0.0688, 0.974, 0.8215], ["P", 0.6353, 0.9569, 0.2608], ["N", 0.3903, 0.8871, 0.005], ["N", 0.9711, 0.3367, 0.1589], ["P", 0.018, 0.0404, 0.6136], ["Al", 0.3652, 0.2644, 0.4605], ["Al", 0.9332, 0.6665, 0.0035], ["O", 0.9522, 0.9601, 0.9046], ["Al", 0.0434, 0.6744, 0.4201], ["Al", 0.2768, 0.7076, 0.3006], ["P", 0.8773, 0.4324, 0.126], ["O", 0.1708, 0.2504, 0.0314], ["O", 0.5725, 0.5839, 0.2914], ["O", 0.7065, 0.0272, 0.3478], ["N", 0.1782, 0.4023, 0.3094], ["O", 0.646, 0.4222, 0.421], ["Al", 0.644, 0.8866, 0.5929], ["O", 0.7947, 0.1285, 0.0401], ["O", 0.6051, 0.7382, 0.8964], ["Al", 0.5386, 0.6313, 0.965], ["Al", 0.6663, 0.1559, 0.1084], ["O", 0.4958, 0.203, 0.5095], ["N", 0.3584, 0.4204, 0.7074], ["O", 0.4524, 0.6787, 0.0728], ["O", 0.4543, 0.5659, 0.8537], ["Al", 0.9592, 0.2831, 0.5444], ["Al", 0.7297, 0.7907, 0.8567], ["O", 0.9322, 0.5364, 0.0688], ["Al", 0.2449, 0.1217, 0.0261], ["Al", 0.519, 0.5084, 0.4054], ["N", 0.8, 0.4866, 0.2276], ["O", 0.5058, 0.827, 0.5571], ["O", 0.3504, 0.7536, 0.4282], ["O", 0.5767, 0.2525, 0.0393], ["P", 0.3112, 0.4344, 0.2844], ["O", 0.0705, 0.3108, 0.4609], ["P", 0.782, 0.8004, 0.12], ["O", 0.9835, 0.3541, 0.6715], ["Al", 0.8426, 0.8249, 0.3862], ["Al", 0.1672, 0.3605, 0.9149], ["N", 0.736, 0.8691, 0.7247], ["P", 0.3177, 0.2848, 0.7132], ["P", 0.8455, 0.8457, 0.6447], ["O", 0.7659, 0.8898, 0.024], ["O", 0.8273, 0.2938, 0.7994], ["Al", 0.1425, 0.3627, 0.1454], ["O", 0.8884, 0.6819, 0.3806], ["Al", 0.466, 0.2477, 0.9156], ["Al", 0.2233, 0.5316, 0.6744], ["O", 0.8961, 0.7254, 0.6681], ["Al", 0.4143, 0.6938, 0.5593], ["N", 0.3068, 0.062, 0.1682], ["Al", 0.8755, 0.5214, 0.3624], ["O", 0.7, 0.7014, 0.1195], ["O", 0.0445, 0.654, 0.9112], ["O", 0.1552, 0.002, 0.3131], ["O", 0.8435, 0.7015, 0.8872], ["Al", 0.6631, 0.5622, 0.186], ["O", 0.1364, 0.7522, 0.3283], ["O", 0.5981, 0.3435, 0.8548], ["Al", 0.4315, 0.0172, 0.0833], ["O", 0.0877, 0.0861, 0.72], ["O", 0.7011, 0.3921, 0.6266], ["O", 0.0958, 0.7775, 0.5288], ["N", 0.71, 0.2162, 0.4878], ["P", 0.1196, 0.4288, 0.429], ["O", 0.8893, 0.4999, 0.7858], ["O", 0.9385, 0.1357, 0.5636], ["N", 0.4024, 0.3961, 0.3825], ["Al", 0.8911, 0.1987, 0.165], ["O", 0.7448, 0.2204, 0.225], ["O", 0.7905, 0.3756, 0.0352], ["Al", 0.1756, 0.5959, 0.9615], ["O", 0.3937, 0.1304, 0.9835], ["O", 0.0176, 0.3539, 0.8824], ["O", 0.3412, 0.7964, 0.202], ["N", 0.0232, 0.5223, 0.41], ["Al", 0.4471, 0.8687, 0.4171], ["O", 0.6013, 0.0237, 0.5407], ["P", 0.3654, 0.4704, 0.8396], ["Al", 0.1107, 0.8879, 0.4218], ["N", 0.2343, 0.511, 0.8435], ["O", 0.2897, 0.2465, 0.5889], ["N", 0.2423, 0.7316, 0.0053], ["N", 0.9532, 0.933, 0.6657]]}, "run_times": ["r²SCAN and HSE06 on the channel's crystal in our DFT code (4 atoms): 11 s on 16 vCPUs (Intel Xeon).", "melt, quench and vibrations of the glass with PET-MAD, 6 runs (124 atoms): 2,501 to 3,878 s each on 4 vCPUs (AMD EPYC).", "r²SCAN relaxation of the glass in our DFT code, with no result: 490 s on 16 vCPUs (AMD EPYC).", "r²SCAN relaxation of the glass in our DFT code, 5 runs (124 atoms): 137 to 639 s each on 16 vCPUs (AMD EPYC, Intel Xeon).", "levels of the glass in our DFT code, once with HSE06 and twice with dielectric-dependent PBE0, 5 runs (124 atoms): 275 to 409 s each on 16 vCPUs (AMD EPYC, Intel Xeon).", "melt and quench of the insulator on the channel with PET-MAD, 10 runs (308 atoms): 1,383 to 1,779 s each on 16 vCPUs (AMD EPYC, Intel Xeon).", "r²SCAN relaxation of the stack in our DFT code, 10 runs (398 atoms): 393 to 882 s each on 16 vCPUs (AMD EPYC, Intel Xeon)."]}